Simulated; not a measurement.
{"material": "amorphous SiO₂/largely crystalline HfO₂ with an oxide layer of 75% Ga and 25% W", "family": "dipole layers between amorphous silica and largely crystalline hafnia", "design": {"dopant": "W", "codopant": "Ga", "share": 75}, "added_cations_1e14_per_cm2": {"Ga": 5.44, "W": 1.81}, "method": "Learned potentials made this structure. NEP89 quenched the two films, and PET-MAD relaxed them, and then, with every mass set to 25 u, melted the middle of the stack at 5000 K, held it at 3200 K for 4.5 ps, cooled it to 1400 K in 9 ps and then to 100 K, and relaxed it. r²SCAN at 500 eV (PAW, Γ point, dipole correction) then relaxed it for up to 12 steps, towards 0.12 eV/Å. Atoms tagged 0 stayed where the potentials put them, and those tagged 2 moved as one body. The undoped stacks' and crystalline oxides' values were calculated beforehand in the DFT code, with the same PAW files. A threshold shift is the vacuum step of a blank, which is the same stack with a layer of HfO₂, less this stack's.", "check_against_measurements": "This method missed its check: for six elements, differences between mean shifts were 0.32 V off, where 0.25 was allowed and predicting no change gives 0.44. That supports a large change's direction, and not its size. The other quantities are unchecked. No measured shift was compared for Ga. No measured shift was compared for W.", "limits": "There is no silicon channel, gate metal or fixed charge, and the layer was put at the interface by hand. The potentials have no explicit long-range electrostatics. PET-MAD's energies favour large dipoles more than r²SCAN's do, so it probably exaggerates differences between layers. The slab's free faces can set its gap. The melt's height is fixed by an assumed volume for each oxide, which the added thickness mostly repeats.", "note": "This is one small glass. Its step scatters from glass to glass by 0.6 to 1.2 V, depending on the layer, so only the mean of many is a prediction. A state's shares are as the DFT code divides it among the atoms, and another division would give other shares.", "zero_of_the_shifts": "The blank only adds HfO₂ to HfO₂, which should shift nothing, yet its vacuum step lies 0.26 ± 0.05 V from that of the stack with no layer, for an unknown cause. So the zero of these shifts is unsure by about that much, and those from the blank were mostly more negative than the measured ones.", "threshold_shift_of_all_cells_V": {"mean": 0.185, "standard_error": 0.071, "cells": 127, "mean_from_the_stack_with_no_layer": 0.453}, "r2SCAN": {"vacuum_step_hafnia_less_silica_eV": -2.809, "slab_gap_eV": 3.464, "highest_filled_state_shares": {"O": 0.95, "Si": 0.03, "Hf": 0.0, "Ga": 0.01, "W": 0.01}, "lowest_empty_state_shares": {"O": 0.41, "Si": 0.0, "Hf": 0.08, "Ga": 0.03, "W": 0.48}, "threshold_shift_V": 0.865, "largest_force_left_eV_per_angstrom": 0.1, "dopants": {"Ga": {"effective_coordination_number": 4.07, "oxygen_bond_angstrom": 1.878, "share_of_its_oxygens_on_Si": 0.23, "share_of_its_oxygens_on_Hf": 0.64}, "W": {"effective_coordination_number": 3.97, "oxygen_bond_angstrom": 1.79, "share_of_its_oxygens_on_Si": 0.0, "share_of_its_oxygens_on_Hf": 0.38}}, "Si_O_Si_bridges": 44, "oxygens_on_one_Si": 8, "O_O_bonds": 0}, "structure_from_the_learned_potentials": {"cell_angstrom": [10.5, 10.5, 29.0], "elements": "O O O O O Si Si O Si Si Si Si O O O O O O Si O O O Si O Si Si O Si Si O O O O O O Si O O O O Si O O O O Si Si Si O O O Si Si Si O O O O O O O Si O O O Si O O Si Si O O Hf Hf O Hf Hf O Hf O O O O O Hf O O O O Hf O O Hf Hf Hf Hf Hf O Hf O O Hf Hf O O O O O O O O Hf O O Hf O Hf O O O O O Hf O O Hf O O O O O Hf O O O O Hf O Hf O O O Hf O Ga Ga Ga Ga O O Ga O O O O O O O O O Ga W O W O O O", "tags": "11100010101011010011110001001100010111001110101101010011110111000111000021212112221112111112212111112221211122222222222121111112212221112112122211111111111111111111111", "positions_angstrom": [[6.88, 0.637, 9.067], [1.205, 7.742, 9.68], [9.105, 0.166, 12.928], [3.056, 2.138, 5.175], [9.836, 2.84, 7.467], [6.588, 8.017, 8.424], [8.764, 5.707, 11.796], [6.633, 6.939, 7.22], [2.705, 8.244, 9.244], [5.746, 5.693, 6.732], [5.872, 5.243, 12.238], [9.728, 3.36, 5.913], [8.882, 10.166, 10.403], [7.021, 9.169, 17.378], [7.892, 8.933, 8.27], [2.11, 0.467, 11.303], [4.562, 0.267, 6.342], [6.863, 2.815, 7.407], [6.864, 7.79, 11.479], [2.535, 3.005, 11.074], [7.142, 1.346, 11.515], [6.503, 7.474, 9.926], [1.737, 2.535, 6.008], [1.404, 1.349, 7.084], [3.181, 6.99, 6.588], [0.814, 6.153, 9.895], [0.522, 5.616, 8.416], [4.098, 9.515, 7.208], [8.044, 10.478, 11.766], [9.953, 6.804, 16.979], [2.936, 9.624, 8.36], [5.341, 8.984, 8.098], [10.031, 4.957, 6.038], [0.16, 2.378, 11.94], [1.696, 6.51, 6.186], [1.347, 1.885, 10.984], [3.438, 8.688, 10.634], [2.811, 7.404, 13.163], [3.284, 7.019, 8.222], [5.412, 4.876, 8.093], [3.508, 10.142, 11.392], [0.681, 1.751, 9.511], [7.32, 4.927, 11.48], [1.871, 3.975, 6.777], [4.518, 4.709, 11.519], [6.883, 3.196, 5.813], [2.311, 6.103, 14.035], [2.895, 4.499, 11.563], [3.531, 8.483, 6.086], [2.302, 4.819, 13.057], [0.426, 2.668, 5.052], [3.525, 8.596, 13.996], [5.512, 3.273, 8.208], [0.095, 1.511, 8.04], [9.994, 5.69, 10.733], [8.359, 7.285, 11.837], [2.148, 5.522, 10.552], [0.862, 6.547, 14.68], [6.562, 4.777, 5.683], [4.724, 0.499, 10.754], [6.869, 9.337, 11.907], [8.287, 10.33, 8.912], [9.449, 0.382, 7.942], [4.343, 6.039, 6.007], [8.344, 2.953, 5.205], [6.047, 1.309, 10.304], [5.585, 2.755, 9.731], [3.763, 9.814, 12.988], [0.892, 5.282, 6.878], [4.426, 1.811, 5.966], [4.299, 2.592, 7.389], [5.72, 2.302, 5.117], [7.435, 1.784, 23.518], [2.313, 0.065, 18.689], [2.182, 0.641, 23.937], [9.29, 5.48, 18.33], [3.935, 1.791, 23.517], [1.907, 1.643, 19.906], [9.268, 6.275, 14.962], [2.18, 5.894, 23.945], [0.432, 3.044, 21.938], [9.182, 8.334, 23.886], [5.439, 6.237, 16.8], [6.696, 1.587, 18.797], [5.76, 0.054, 18.086], [5.687, 0.64, 23.94], [1.688, 1.547, 17.267], [5.11, 0.547, 16.226], [0.706, 6.591, 19.469], [0.314, 2.913, 19.877], [9.256, 1.822, 19.72], [0.43, 5.569, 22.13], [3.93, 7.044, 23.515], [0.653, 8.276, 16.222], [9.183, 9.702, 22.408], [3.8, 7.495, 16.653], [5.539, 5.356, 18.616], [5.59, 3.929, 20.245], [2.003, 5.46, 18.567], [4.088, 1.097, 18.878], [9.18, 5.892, 23.948], [0.432, 1.787, 23.518], [5.684, 9.705, 22.412], [5.165, 1.708, 13.656], [5.682, 5.896, 23.944], [3.732, 6.612, 18.824], [8.688, 7.124, 19.27], [2.188, 4.228, 20.3], [7.435, 0.319, 22.12], [5.682, 3.082, 23.892], [9.183, 3.079, 23.9], [2.182, 9.708, 22.408], [2.179, 8.335, 23.881], [0.432, 8.295, 21.928], [7.433, 7.041, 23.517], [0.432, 0.322, 22.122], [9.182, 4.451, 22.425], [7.442, 3.042, 21.939], [5.679, 8.337, 23.887], [9.058, 9.389, 20.288], [3.933, 8.296, 21.928], [9.256, 1.936, 16.852], [4.219, 8.211, 19.898], [0.458, 4.144, 18.2], [9.261, 4.354, 20.268], [7.605, 2.95, 19.818], [5.966, 6.975, 19.789], [7.437, 8.291, 21.93], [3.931, 5.568, 22.132], [0.403, 2.428, 14.635], [3.936, 0.322, 22.124], [5.682, 4.456, 22.422], [2.184, 3.082, 23.892], [9.41, 8.36, 15.164], [0.742, 9.231, 18.116], [7.418, 4.53, 18.45], [0.431, 7.043, 23.514], [5.897, 4.846, 13.806], [3.756, 2.845, 19.816], [9.181, 0.636, 23.938], [3.827, 4.141, 18.299], [7.434, 5.568, 22.131], [2.18, 4.455, 22.421], [3.934, 3.044, 21.935], [10.336, 8.224, 19.61], [7.452, 8.26, 20.0], [7.636, 8.784, 15.671], [9.557, 1.897, 13.243], [3.933, 9.148, 18.035], [9.242, 5.247, 13.262], [5.643, 6.27, 14.879], [4.863, 8.093, 14.845], [5.822, 9.502, 20.1], [0.335, 10.31, 15.586], [6.439, 2.777, 16.141], [7.346, 7.033, 15.032], [3.466, 5.952, 15.182], [7.152, 10.294, 14.73], [8.069, 2.373, 14.232], [5.779, 6.905, 12.298], [8.165, 3.204, 15.861], [0.32, 1.467, 16.114], [2.59, 8.799, 15.38], [6.187, 1.333, 14.959], [2.464, 9.365, 20.271], [8.894, 4.765, 16.266], [1.982, 6.883, 17.088]]}, "structure_after_r2SCAN": {"cell_angstrom": [10.5, 10.5, 29.0], "elements": "O O O O O Si Si O Si Si Si Si O O O O O O Si O O O Si O Si Si O Si Si O O O O O O Si O O O O Si O O O O Si Si Si O O O Si Si Si O O O O O O O Si O O O Si O O Si Si O O Hf Hf O Hf Hf O Hf O O O O O Hf O O O O Hf O O Hf Hf Hf Hf Hf O Hf O O Hf Hf O O O O O O O O Hf O O Hf O Hf O O O O O Hf O O Hf O O O O O Hf O O O O Hf O Hf O O O Hf O Ga Ga Ga Ga O O Ga O O O O O O O O O Ga W O W O O O", "tags": "11100010101011010011110001001100010111001110101101010011110111000111000021212112221112111112212111112221211122222222222121111112212221112112122211111111111111111111111", "positions_angstrom": [[6.899, 0.64, 9.077], [1.241, 7.726, 9.713], [9.162, 0.116, 12.913], [3.056, 2.138, 5.175], [9.836, 2.84, 7.467], [6.588, 8.017, 8.424], [8.814, 5.671, 11.782], [6.633, 6.939, 7.22], [2.728, 8.24, 9.245], [5.746, 5.693, 6.732], [5.933, 5.202, 12.216], [9.728, 3.36, 5.913], [8.899, 10.137, 10.396], [7.245, 9.115, 17.326], [7.892, 8.933, 8.27], [2.158, 0.435, 11.306], [4.562, 0.267, 6.342], [6.863, 2.815, 7.407], [6.906, 7.763, 11.475], [2.587, 2.97, 11.035], [7.179, 1.33, 11.527], [6.525, 7.467, 9.928], [1.737, 2.535, 6.008], [1.404, 1.349, 7.084], [3.181, 6.99, 6.588], [0.866, 6.131, 9.891], [0.522, 5.616, 8.416], [4.098, 9.515, 7.208], [8.077, 10.458, 11.762], [10.089, 6.752, 17.001], [2.936, 9.624, 8.36], [5.341, 8.984, 8.098], [10.031, 4.957, 6.038], [0.257, 2.343, 11.993], [1.696, 6.51, 6.186], [1.397, 1.851, 10.974], [3.487, 8.671, 10.627], [2.932, 7.335, 13.19], [3.284, 7.019, 8.222], [5.412, 4.876, 8.093], [3.557, 10.115, 11.397], [0.673, 1.728, 9.528], [7.376, 4.893, 11.451], [1.871, 3.975, 6.777], [4.575, 4.668, 11.512], [6.883, 3.196, 5.813], [2.45, 6.022, 14.047], [2.954, 4.456, 11.536], [3.531, 8.483, 6.086], [2.398, 4.754, 13.052], [0.426, 2.668, 5.052], [3.636, 8.542, 14.004], [5.512, 3.273, 8.208], [0.095, 1.511, 8.04], [10.062, 5.672, 10.752], [8.395, 7.244, 11.838], [2.203, 5.488, 10.542], [1.009, 6.44, 14.72], [6.562, 4.777, 5.683], [4.769, 0.486, 10.78], [6.917, 9.304, 11.925], [8.297, 10.324, 8.91], [9.449, 0.382, 7.942], [4.343, 6.039, 6.007], [8.344, 2.953, 5.205], [6.078, 1.311, 10.314], [5.602, 2.751, 9.735], [3.82, 9.764, 12.993], [0.892, 5.282, 6.878], [4.426, 1.811, 5.966], [4.299, 2.592, 7.389], [5.72, 2.302, 5.117], [7.7, 1.629, 23.555], [2.535, -0.047, 18.742], [2.447, 0.486, 23.974], [9.523, 5.371, 18.33], [4.199, 1.636, 23.555], [2.16, 1.519, 19.984], [9.411, 6.188, 14.943], [2.444, 5.739, 23.982], [0.696, 2.889, 21.976], [9.447, 8.179, 23.924], [5.606, 6.16, 16.809], [6.911, 1.474, 18.866], [5.989, -0.055, 18.105], [5.951, 0.485, 23.978], [1.777, 1.446, 17.384], [5.303, 0.512, 16.308], [0.892, 6.428, 19.48], [0.572, 2.795, 19.897], [9.509, 1.711, 19.762], [0.694, 5.414, 22.168], [4.194, 6.889, 23.552], [0.794, 8.182, 16.236], [9.447, 9.547, 22.446], [3.962, 7.413, 16.655], [5.762, 5.244, 18.611], [5.837, 3.827, 20.28], [2.232, 5.343, 18.578], [4.308, 0.984, 18.912], [9.444, 5.737, 23.985], [0.696, 1.632, 23.555], [5.948, 9.55, 22.449], [5.228, 1.632, 13.741], [5.946, 5.741, 23.982], [3.944, 6.486, 18.884], [8.904, 6.994, 19.301], [2.435, 4.108, 20.328], [7.699, 0.164, 22.157], [5.946, 2.928, 23.929], [9.448, 2.924, 23.938], [2.446, 9.553, 22.446], [2.443, 8.18, 23.918], [0.696, 8.14, 21.965], [7.697, 6.886, 23.554], [0.696, 0.167, 22.16], [9.446, 4.296, 22.463], [7.706, 2.887, 21.976], [5.943, 8.182, 23.924], [9.304, 9.248, 20.33], [4.197, 8.141, 21.966], [9.329, 1.893, 16.943], [4.461, 8.089, 19.923], [0.689, 4.031, 18.206], [9.513, 4.226, 20.301], [7.856, 2.836, 19.846], [6.203, 6.855, 19.783], [7.701, 8.136, 21.968], [4.196, 5.414, 22.169], [0.529, 2.299, 14.716], [4.2, 0.167, 22.162], [5.947, 4.302, 22.46], [2.448, 2.927, 23.93], [9.591, 8.256, 15.103], [0.966, 9.093, 18.174], [7.65, 4.411, 18.462], [0.695, 6.888, 23.552], [5.998, 4.791, 13.78], [4.01, 2.73, 19.844], [9.445, 0.48, 23.976], [4.068, 4.019, 18.326], [7.698, 5.413, 22.168], [2.444, 4.3, 22.458], [4.198, 2.889, 21.973], [10.552, 8.089, 19.59], [7.69, 8.127, 20.044], [7.827, 8.732, 15.608], [9.674, 1.807, 13.284], [4.171, 9.038, 18.07], [9.293, 5.189, 13.247], [5.783, 6.216, 14.854], [4.985, 8.037, 14.848], [6.076, 9.367, 20.142], [0.35, 10.228, 15.75], [6.534, 2.784, 16.151], [7.489, 6.964, 15.029], [3.616, 5.874, 15.186], [7.245, 10.233, 14.711], [8.198, 2.288, 14.303], [5.833, 6.863, 12.301], [8.274, 3.155, 15.921], [0.4, 1.398, 16.228], [2.715, 8.731, 15.407], [6.327, 1.297, 14.989], [2.726, 9.25, 20.315], [9.105, 4.677, 16.269], [2.167, 6.781, 17.13]]}, "run_times": ["melt and quench of 2 cells with the learned potential PET-MAD, 64 runs (167 atoms): 2,090 to 6,713 s each on 4 vCPUs (AMD EPYC, Intel Xeon).", "r²SCAN relaxation, 127 runs (167 atoms): 114 to 1,337 s each on 16 vCPUs (AMD EPYC, Intel Xeon).", "HSE06 single point, 4 runs (167 atoms): 432 to 1,443 s each on 16 vCPUs (AMD EPYC, Intel Xeon)."]}